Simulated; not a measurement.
{"material": "amorphous SiO₂/largely crystalline HfO₂ with an oxide layer of 50% Ce and 50% Sc", "family": "dipole layers between amorphous silica and largely crystalline hafnia", "design": {"dopant": "Sc", "codopant": "Ce", "share": 50}, "added_cations_1e14_per_cm2": {"Ce": 3.63, "Sc": 3.63}, "method": "Learned potentials made this structure. NEP89 quenched the two films, and PET-MAD relaxed them, and then, with every mass set to 25 u, melted the middle of the stack at 5000 K, held it at 3200 K for 4.5 ps, cooled it to 1400 K in 9 ps and then to 100 K, and relaxed it. r²SCAN at 500 eV (PAW, Γ point, dipole correction) then relaxed it for up to 12 steps, towards 0.12 eV/Å. Atoms tagged 0 stayed where the potentials put them, and those tagged 2 moved as one body. The undoped stacks' and crystalline oxides' values were calculated beforehand in the DFT code, with the same PAW files. A threshold shift is the vacuum step of a blank, which is the same stack with a layer of HfO₂, less this stack's.", "check_against_measurements": "This method missed its check: for six elements, differences between mean shifts were 0.32 V off, where 0.25 was allowed and predicting no change gives 0.44. That supports a large change's direction, and not its size. The other quantities are unchecked. No measured shift was compared for Ce. Measured with Sc alone, in other stacks: −0.05 V for a whole film of its oxide, with fixed charge taken out (Adachi et al., ECS Transactions 11(4), 157, 2007).", "limits": "There is no silicon channel, gate metal or fixed charge, and the layer was put at the interface by hand. The potentials have no explicit long-range electrostatics. PET-MAD's energies favour large dipoles more than r²SCAN's do, so it probably exaggerates differences between layers. The slab's free faces can set its gap. The melt's height is fixed by an assumed volume for each oxide, which the added thickness mostly repeats.", "note": "This is one small glass. Its step scatters from glass to glass by 0.6 to 1.2 V, depending on the layer, so only the mean of many is a prediction. A state's shares are as the DFT code divides it among the atoms, and another division would give other shares.", "zero_of_the_shifts": "The blank only adds HfO₂ to HfO₂, which should shift nothing, yet its vacuum step lies 0.26 ± 0.05 V from that of the stack with no layer, for an unknown cause. So the zero of these shifts is unsure by about that much, and those from the blank were mostly more negative than the measured ones.", "threshold_shift_of_all_cells_V": {"mean": -0.417, "standard_error": 0.062, "cells": 126, "mean_from_the_stack_with_no_layer": -0.152}, "r2SCAN": {"vacuum_step_hafnia_less_silica_eV": -0.619, "slab_gap_eV": 0.691, "highest_filled_state_shares": {"Si": 0.0, "O": 0.96, "Hf": 0.04, "Sc": 0.0, "Ce": 0.0}, "lowest_empty_state_shares": {"Si": 0.0, "O": 0.03, "Hf": 0.0, "Sc": 0.0, "Ce": 0.96}, "threshold_shift_V": -1.234, "largest_force_left_eV_per_angstrom": 0.359, "dopants": {"Ce": {"effective_coordination_number": 4.22, "oxygen_bond_angstrom": 2.194, "share_of_its_oxygens_on_Si": 0.62, "share_of_its_oxygens_on_Hf": 0.38}, "Sc": {"effective_coordination_number": 5.08, "oxygen_bond_angstrom": 2.072, "share_of_its_oxygens_on_Si": 0.2, "share_of_its_oxygens_on_Hf": 0.75}}, "Si_O_Si_bridges": 41, "oxygens_on_one_Si": 14, "O_O_bonds": 0}, "structure_from_the_learned_potentials": {"cell_angstrom": [10.5, 10.5, 29.0], "elements": "Si Si Si O O O O O Si O O O O O O O O O Si O Si O O O Si O O O O O Si O Si O O Si Si O Si Si Si O O O Si O O O Si O O Si O Si Si O O O O O O O O Si O O O Si Si O Si Si Hf O O Hf Hf O Hf O O O O O O Hf O Hf O Hf Hf O O Hf Hf O O O O Hf O O Hf O O O O Hf Hf Hf O Hf O O O O O Hf O O O O O Hf O Hf Hf O Hf O O O Hf O Hf O O O O O Hf O O O Sc Ce O O O O O O Ce O Sc O O O O O O Sc Sc O Ce Ce", "tags": "1010001100100101101101001010101101011000111101100110110100011001010110001221222122211212222212121222111211211122111121211121212211112222212111211111111111111111111111", "positions_angstrom": [[5.906, 7.476, 11.344], [5.356, 6.507, 5.842], [4.608, 0.743, 9.437], [4.18, 5.397, 5.682], [1.628, 4.806, 5.61], [1.114, 8.47, 7.776], [4.388, 1.971, 10.543], [6.093, 3.041, 12.082], [8.049, 5.33, 6.054], [6.78, 2.412, 8.507], [10.345, 0.887, 12.293], [6.089, 2.103, 5.99], [2.906, 4.525, 7.906], [3.996, 2.103, 13.402], [0.042, 10.028, 5.978], [9.182, 3.137, 11.876], [4.664, 7.711, 12.362], [6.75, 5.894, 5.249], [3.431, 5.479, 9.091], [5.067, 3.334, 15.379], [1.043, 8.726, 6.184], [5.489, 7.77, 9.791], [2.514, 9.02, 5.625], [9.442, 9.755, 8.31], [0.369, 2.006, 9.396], [4.476, 9.098, 7.529], [3.467, 10.124, 9.833], [7.927, 3.803, 6.563], [2.124, 10.148, 12.191], [8.487, 1.21, 6.76], [10.414, 4.136, 11.373], [1.604, 1.312, 10.157], [0.017, 8.71, 8.934], [9.967, 5.639, 11.604], [3.513, 2.834, 5.969], [0.712, 10.264, 13.06], [9.144, 1.528, 11.504], [0.571, 7.324, 5.524], [4.574, 1.642, 6.342], [4.758, 7.742, 8.362], [4.94, 1.871, 12.092], [9.42, 1.489, 9.919], [6.045, 0.042, 9.801], [5.412, 0.329, 12.282], [0.358, 5.767, 5.963], [0.427, 3.56, 9.907], [0.865, 9.273, 10.175], [5.62, 6.753, 7.425], [9.351, 6.058, 8.489], [2.602, 5.372, 10.476], [8.618, 4.936, 9.424], [4.083, 9.208, 5.948], [4.944, 4.976, 9.422], [2.453, 5.281, 12.073], [9.804, 0.37, 7.182], [9.724, 7.376, 9.345], [4.896, 7.964, 5.223], [0.142, 5.61, 7.584], [4.504, 1.344, 7.946], [7.811, 0.714, 11.745], [4.916, 6.637, 18.025], [0.369, 1.413, 7.886], [4.37, 0.25, 5.524], [4.463, 1.843, 15.013], [9.456, 5.36, 5.228], [1.323, 4.048, 12.357], [3.315, 7.041, 8.529], [2.046, 10.312, 10.581], [6.588, 10.258, 11.319], [8.207, 6.273, 7.375], [3.06, 4.377, 6.282], [7.349, 2.369, 6.971], [3.748, 8.395, 18.42], [9.999, 5.248, 23.72], [6.503, 8.055, 23.776], [8.367, 5.883, 19.384], [1.253, 9.206, 23.345], [10.001, 10.498, 23.722], [8.25, 3.955, 23.35], [7.616, 4.344, 14.99], [1.251, 7.736, 21.954], [1.25, 5.211, 21.762], [3.0, 5.248, 23.716], [6.545, 5.998, 11.642], [3.787, 3.792, 18.964], [3.001, 1.372, 22.246], [9.994, 1.328, 20.06], [8.253, 9.205, 23.349], [6.498, 2.805, 23.777], [6.5, 1.369, 22.251], [1.251, 3.956, 23.344], [8.249, 2.484, 21.963], [6.301, 3.71, 19.134], [3.002, 6.622, 22.246], [8.391, 2.323, 19.267], [4.76, 10.461, 21.764], [8.11, 8.204, 18.97], [3.002, 8.058, 23.772], [4.756, 5.212, 21.764], [4.752, 3.955, 23.347], [3.004, 1.326, 20.08], [3.18, 6.553, 20.099], [1.394, 0.129, 19.454], [8.252, 7.735, 21.96], [5.521, 0.655, 15.164], [5.467, 1.667, 17.616], [8.25, 5.208, 21.766], [4.764, 5.388, 19.606], [0.935, 6.907, 16.246], [1.586, 10.262, 16.166], [4.754, 7.736, 21.958], [9.999, 1.369, 22.249], [5.508, 9.537, 18.905], [5.61, 6.418, 14.951], [10.428, 8.874, 13.115], [2.087, 7.358, 17.821], [8.25, 10.459, 21.767], [9.173, 4.664, 16.266], [6.5, 5.246, 23.723], [0.26, 3.47, 15.797], [10.028, 6.071, 14.842], [3.009, 1.665, 15.731], [1.25, 10.461, 21.762], [9.332, 9.36, 17.693], [10.004, 8.057, 23.772], [7.196, 9.686, 19.91], [4.755, 9.206, 23.347], [1.249, 2.484, 21.955], [6.045, 10.265, 16.881], [2.562, 9.013, 19.935], [6.632, 1.316, 20.171], [9.997, 6.614, 20.207], [6.502, 6.619, 22.25], [4.752, 2.486, 21.957], [10.0, 6.62, 22.248], [6.502, 10.496, 23.725], [3.002, 10.498, 23.715], [0.3, 0.45, 17.556], [2.999, 2.808, 23.77], [2.81, 10.161, 17.758], [4.749, 2.148, 19.398], [0.033, 8.754, 16.225], [10.002, 2.807, 23.774], [10.111, 6.014, 17.486], [1.25, 7.392, 19.707], [1.973, 3.548, 14.812], [8.246, 2.883, 17.247], [7.518, 8.935, 16.483], [1.036, 0.534, 14.428], [2.332, 5.638, 15.389], [7.927, 0.254, 18.34], [9.116, 4.085, 19.431], [6.746, 4.065, 9.941], [6.54, 6.364, 20.171], [6.407, 3.561, 17.064], [7.501, 5.574, 17.376], [1.858, 6.657, 12.714], [6.965, 8.717, 11.604], [0.092, 9.034, 19.232], [2.262, 8.463, 15.222], [4.833, 8.714, 16.516], [10.37, 6.934, 13.031], [6.334, 7.194, 16.681], [3.745, 4.97, 13.007], [6.095, 4.732, 13.639], [3.66, 7.305, 14.196]]}, "structure_after_r2SCAN": {"cell_angstrom": [10.5, 10.5, 29.0], "elements": "Si Si Si O O O O O Si O O O O O O O O O Si O Si O O O Si O O O O O Si O Si O O Si Si O Si Si Si O O O Si O O O Si O O Si O Si Si O O O O O O O O Si O O O Si Si O Si Si Hf O O Hf Hf O Hf O O O O O O Hf O Hf O Hf Hf O O Hf Hf O O O O Hf O O Hf O O O O Hf Hf Hf O Hf O O O O O Hf O O O O O Hf O Hf Hf O Hf O O O Hf O Hf O O O O O Hf O O O Sc Ce O O O O O O Ce O Sc O O O O O O Sc Sc O Ce Ce", "tags": "1010001100100101101101001010101101011000111101100110110100011001010110001221222122211212222212121222111211211122111121211121212211112222212111211111111111111111111111", "positions_angstrom": [[5.899, 7.586, 11.34], [5.356, 6.507, 5.842], [4.559, 0.797, 9.455], [4.18, 5.397, 5.682], [1.628, 4.806, 5.61], [1.114, 8.47, 7.776], [4.372, 2.078, 10.504], [6.051, 3.217, 12.067], [8.049, 5.33, 6.054], [6.78, 2.412, 8.507], [10.113, 0.36, 12.026], [6.089, 2.103, 5.99], [2.906, 4.525, 7.906], [3.896, 2.354, 13.3], [0.042, 10.028, 5.978], [9.495, 2.979, 12.035], [4.617, 7.813, 12.305], [6.75, 5.894, 5.249], [3.448, 5.484, 9.079], [4.971, 3.589, 15.358], [1.043, 8.726, 6.184], [5.516, 7.818, 9.772], [2.514, 9.02, 5.625], [9.442, 9.755, 8.31], [0.357, 2.015, 9.389], [4.476, 9.098, 7.529], [3.426, 10.18, 9.867], [7.927, 3.803, 6.563], [2.077, 10.075, 12.24], [8.487, 1.21, 6.76], [10.557, 4.071, 11.394], [1.51, 1.278, 10.235], [0.017, 8.71, 8.934], [9.973, 5.535, 11.548], [3.513, 2.834, 5.969], [0.629, 10.16, 13.065], [9.148, 1.474, 11.463], [0.571, 7.324, 5.524], [4.574, 1.642, 6.342], [4.758, 7.742, 8.362], [4.896, 2.044, 12.068], [9.354, 1.611, 9.868], [5.983, 0.09, 9.817], [5.334, 0.489, 12.3], [0.358, 5.767, 5.963], [0.51, 3.565, 9.894], [0.885, 9.203, 10.183], [5.62, 6.753, 7.425], [9.351, 6.058, 8.489], [2.67, 5.404, 10.491], [8.624, 4.911, 9.399], [4.083, 9.208, 5.948], [4.969, 4.998, 9.391], [2.544, 5.378, 12.088], [9.804, 0.37, 7.182], [9.708, 7.377, 9.341], [4.896, 7.964, 5.223], [0.142, 5.61, 7.584], [4.504, 1.344, 7.946], [7.662, 0.964, 11.688], [4.774, 7.03, 18.0], [0.369, 1.413, 7.886], [4.37, 0.25, 5.524], [4.228, 2.177, 14.923], [9.456, 5.36, 5.228], [1.443, 4.121, 12.378], [3.315, 7.041, 8.529], [2.005, 10.287, 10.632], [6.509, 10.393, 11.346], [8.207, 6.273, 7.375], [3.06, 4.377, 6.282], [7.349, 2.369, 6.971], [3.574, 8.753, 18.252], [9.904, 5.44, 23.653], [6.407, 8.246, 23.708], [8.262, 6.191, 19.272], [1.158, 9.398, 23.277], [9.906, 10.689, 23.654], [8.155, 4.147, 23.282], [7.723, 4.761, 14.89], [1.156, 7.928, 21.887], [1.154, 5.403, 21.695], [2.905, 5.44, 23.649], [6.559, 6.125, 11.647], [4.212, 4.096, 18.586], [2.906, 1.564, 22.179], [9.915, 1.632, 20.013], [8.158, 9.396, 23.282], [6.403, 2.997, 23.709], [6.405, 1.56, 22.184], [1.155, 4.148, 23.277], [8.153, 2.676, 21.895], [6.513, 3.751, 19.335], [2.907, 6.814, 22.179], [8.256, 2.594, 19.106], [4.664, 10.653, 21.696], [7.973, 8.36, 18.854], [2.907, 8.25, 23.704], [4.661, 5.404, 21.697], [4.656, 4.147, 23.279], [2.899, 1.647, 19.986], [3.01, 6.725, 20.05], [1.221, 0.453, 19.396], [8.156, 7.927, 21.893], [5.212, 0.932, 15.144], [5.331, 1.831, 17.673], [8.155, 5.4, 21.699], [4.663, 5.774, 19.554], [0.781, 7.299, 16.156], [1.431, 10.7, 16.084], [4.658, 7.928, 21.891], [9.904, 1.561, 22.182], [5.416, 9.724, 18.77], [5.535, 6.701, 14.922], [10.507, 8.711, 13.367], [1.899, 7.606, 17.771], [8.155, 10.651, 21.699], [8.978, 4.76, 16.542], [6.405, 5.438, 23.656], [0.197, 3.677, 16.18], [10.422, 5.914, 14.763], [2.74, 2.101, 15.604], [1.154, 10.653, 21.695], [9.207, 9.578, 17.635], [9.909, 8.249, 23.705], [7.061, 9.871, 19.86], [4.66, 9.398, 23.28], [1.154, 2.676, 21.888], [5.912, 10.541, 16.783], [2.458, 9.306, 19.808], [6.494, 1.4, 20.127], [9.917, 6.794, 20.119], [6.407, 6.811, 22.183], [4.656, 2.678, 21.89], [9.905, 6.812, 22.181], [6.406, 10.688, 23.658], [2.907, 10.69, 23.648], [0.146, 0.757, 17.519], [2.904, 3.0, 23.703], [2.693, 10.497, 17.621], [4.73, 2.35, 19.462], [-0.059, 9.129, 16.142], [9.906, 2.999, 23.706], [9.704, 6.596, 17.27], [1.143, 7.692, 19.673], [1.672, 4.169, 14.963], [7.86, 2.992, 17.088], [7.415, 9.229, 16.408], [0.798, 0.705, 14.268], [2.431, 6.061, 15.511], [7.881, 0.479, 18.357], [9.114, 4.407, 18.714], [6.75, 4.066, 9.934], [6.431, 6.622, 20.1], [6.026, 3.823, 17.218], [7.156, 5.724, 17.39], [1.877, 6.724, 12.704], [6.912, 8.86, 11.652], [-0.05, 9.322, 19.204], [2.196, 8.828, 15.217], [4.725, 8.98, 16.353], [10.379, 6.828, 12.967], [6.236, 7.475, 16.666], [3.805, 5.156, 13.066], [6.064, 4.953, 13.682], [3.634, 7.68, 14.219]]}, "run_times": ["melt and quench of 2 cells with the learned potential PET-MAD, 64 runs (166 atoms): 2,159 to 4,455 s each on 4 vCPUs (AMD EPYC, Intel Xeon).", "r²SCAN relaxation, 127 runs (166 atoms): 387 to 5,953 s each on 16 vCPUs (AMD EPYC, Intel Xeon).", "HSE06 single point, 4 runs (166 atoms): 468 to 1,099 s each on 16 vCPUs (AMD EPYC, Intel Xeon)."]}